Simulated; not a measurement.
{"formula": "ZrSbSe4", "space_group": "C2/m", "property": "relaxed structure and formation energy", "method": {"name": "r²SCAN+rVV10", "program": "dft", "known_error": "On layered crystals in our tests, it missed measured formation enthalpies by 0.08 eV per atom and volumes by 1.9% on average. Its competing phases and elements may have used any of our builds. Put on one zero, their energies agreed within 0.13 meV per atom in nine of ten, but about one magnetic run in fifty ended in another state."}, "notes": ["A learned potential took the relaxation's first steps, and DFT finished it. No distortion of lower symmetry was looked for, except any that an order of spins or orbitals brings, so the crystal may be unstable against one.", "The values with spin–orbit coupling rest on a further run, with no atom moved. All the others leave it out.", "The hull is built from a list of measured and predicted phases of these elements, in the same method. Most of those were relaxed by a learned potential and then loosely by DFT, which in a few left the potential's cell as it was.", "In our tests the cohesive energies of 22 transition metals missed by 0.4 eV per atom on average, and a compound carries its elements' errors in proportion.", "The states at the Fermi level are averaged over about 0.1 eV.", "A label such as Se1 counts that element's sites, in the structure's order.", "Our list of phases has no other structure of this formula, so none was compared."], "structure": {"cell": {"a": 12.607, "b": 3.807, "c": 6.781, "beta": 99.13}, "sites": [["Zr", "2a", 0, 0, 0], ["Sb", "2d", 0, 0.5, 0.5], ["Se", "4i", 0.1278, 0, 0.3607], ["Se", "4i", 0.3753, 0, 0.128]], "relaxed_in": "r²SCAN+rVV10", "before_relaxation": {"source": "a calculated one from the Alexandria database", "space_group": "C2/m", "cell": {"a": 13.592, "b": 3.829, "c": 6.865, "beta": 96.67}, "sites": [["Zr", "2a", 0, 0, 0], ["Sb", "2d", 0, 0.5, 0.5], ["Se", "4i", 0.1189, 0, 0.349], ["Se", "4i", 0.3838, 0, 0.1372]]}}, "values": {"formation_energy_eV_per_atom": -0.858, "energy_above_hull_meV_per_atom": 69, "cohesive_energy_eV_per_atom": 4.12, "band_gap_eV": 0.0, "states_at_fermi_level_per_eV_per_atom": 0.35, "unenhanced_sommerfeld_coefficient_mJ_per_K2_per_mol_of_atoms": 0.83, "density_g_per_cm3": 5.47, "volume_Å3_per_atom": 26.78, "magnetic_order": "none", "formation_energy_with_spin_orbit_eV_per_atom": -0.855, "band_gap_with_spin_orbit_eV": 0.0, "states_at_fermi_level_with_spin_orbit_per_eV_per_atom": 0.36, "dimensions_of_bonding": 2, "is_polar": false, "nearest_neighbours_Å": {"Zr–Se": 2.7, "Sb–Se": 2.75}, "neighbours": {"Zr": "6 Se (4 at 2.70 and 2 at 2.71 Å) [ZrSe₆ octahedron]", "Sb": "6 Se (2 at 2.75 and 4 at 2.76 Å) [SbSe₆ octahedron]", "Se1": "1 Zr at 2.71 Å and 2 Sb at 2.76 Å", "Se2": "2 Zr at 2.70 Å and 1 Sb at 2.75 Å"}, "shortest_distances_of_other_pairs_Å": {"Zr–Zr": 3.81, "Sb–Sb": 3.81, "Zr–Sb": 3.89}, "lowest_mixture_of_other_formulas": [{"formula": "Sb2Se3", "space_group": "Pnma", "share_of_atoms": 0.417, "formation_energy_eV_per_atom": -0.289, "structure_is_from": "the Materials Project"}, {"formula": "ZrSe3", "space_group": "P2_1/m", "share_of_atoms": 0.333, "formation_energy_eV_per_atom": -1.243, "structure_is_from": "the Materials Project"}, {"formula": "ZrSe2", "space_group": "P-3m1", "share_of_atoms": 0.25, "formation_energy_eV_per_atom": -1.57, "structure_is_from": "the Materials Project"}], "energy_above_that_mixture_meV_per_atom": 69}, "notes_on_the_results": {"notes": ["Through its 6 Se, Zr shares edges with 2 Zr and 4 Sb. Through its 6 Se, Sb shares edges with 4 Zr and 2 Sb.", "The strongest bonds, judged by their lengths, form layers, and the shortest contact between those is Se–Se at 3.71 Å.", "The formation energy is relative to ω-Zr (lower in r²SCAN+rVV10 than its usual form), rhombohedral Sb and trigonal Se.", "No lower state came from starting with parallel spins."]}, "run_times": {"relaxation_and_ground_state": ["The learned potential PET-MAD, first guess at the structure, which DFT may not use (6 atoms): 14 s on 4 vCPUs (Intel Xeon).", "r²SCAN+rVV10 single point, 4 runs (6 atoms): from 10 s (192 k-points, light settings) to 25 s (192 k-points, spin-polarised, light settings) on 4 vCPUs, summing to 66 s.", "r²SCAN+rVV10 relaxation, 2 runs (6 atoms): 13 s (240 k-points, 8 steps) and 23 s (588 k-points, 6 steps) on 16 vCPUs (AMD EPYC).", "r²SCAN+rVV10 single point with band energies (6 atoms, 288 k-points, bands at 424 k-points): 11 s on 16 vCPUs (AMD EPYC).", "r²SCAN+rVV10 single point with density of states (6 atoms, 128 k-points, 1,024-point k-mesh for the density of states): 9 s on 16 vCPUs (AMD EPYC).", "r²SCAN+rVV10+SOC single point with density of states (6 atoms, 128 k-points, 1,024-point k-mesh for the density of states): 24 s on 16 vCPUs (AMD EPYC).", "Together these used 27 vCPU-minutes."]}}